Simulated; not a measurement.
{"film": "amorphous In–Ga–Zn oxide (In:Ga:Zn = 2:1:2)", "defect": "one added H", "method": "Plane-wave PAW DFT in VASP 6.6.1, with the potentials In_d, Ga_d_GW, Zn, O and H, at 450 eV, in a periodic amorphous cell of about 72 metal atoms, made self-consistent at the one k-point (¼, ¼, ¼). Each run begins with a rough one in PBEsol, which in a charged cell gives a BRMIX warning, as it starts from neutral atoms. Every run is a single point at a structure that r²SCAN relaxed in our DFT code, in a cell that a learned potential had quenched. A defect's structure is a minimum from a search about one site. It needn't be the lowest there, nor its charge the stable one. The cell has one defect for about 100 O, and a uniform background cancels any charge. Its O are matched to the perfect film's by the least movement, which also names any vacant site, and a distance from the defect is from the nearest of that site and its H. r²SCAN and LAK are meta-GGAs, and HSE06 is a screened hybrid. A shift is a core electron's binding energy, as XPS sees it, less its element's mean in the perfect cell. An initial-state shift has no hole, and is that of the depth of r²SCAN's 1s level, for the metals too. A shift with the hole comes from the cost in total energy of taking an electron from one atom's O 1s, In 3d, Ga 2p or Zn 2p shell and out of the cell, while the valence electrons relax, without spin, and the atoms and the other core electrons are held. That cost less the 1s level's depth is set against its mean over eight O, or two atoms of that metal, drawn at random from the perfect cell, and the difference is added to the initial-state shift. A defect's cell is aligned with the perfect one on the levels of the half of the atoms that lie furthest from the defect. The atoms described are any hydroxyl's O, the nearest metal to any H on metal and, where electrons are trapped, the nearby metal or pair of metals whose spheres gain most s electrons in r²SCAN. Beside an H, those must also match the metals that hold the electrons in our DFT code. If that leaves no O or no metal, the most changed one is added, which is that within 4 Å whose 1s level the defect moves most, up or down. In, Ga and Zn count as bonded to O within 2.65, 2.35 and 2.5 Å, and to H within 2.45, 2.2 and 2.25, and H to O within 1.3.", "film's_making": "The film is modelled by 7 cubic, periodic and stoichiometric cells of 161 atoms, with no surface and no hydrogen of their own. A learned potential cooled each from a melt, at 10 K/ps from 1,900 to 700 K, at no pressure. 1 more of this film's cells was dropped for beginning to crystallise. r²SCAN relaxed the cells to zero pressure, though a cube keeps a shear stress of about 1 GPa, and aged them: it put a vacancy (neutral, and +2) or a proton at each O, or a hydride beside each metal atom, relaxed, undid that and relaxed again, and kept any form that was over 0.04 eV lower with no O–O or metal–metal bond. A wider search can still find lower ones. A sputtered or ALD film isn't made so, and its structure may differ.", "known_errors": "An initial-state shift can have the wrong sign beside a defect: in our first 450 or so defects, r²SCAN's hole added 0.4 to 1.0 eV at a hydroxyl, and took 0.3 to 1.0 eV from a metal with trapped electrons, 0.2 ± 0.1 from a hydride's metal and 0.1 ± 0.2 from an O beside a vacancy. Beside a charged defect that was alone, with no free carriers, the shifts would be roughly 0.2 eV higher for each positive charge and lower for each negative one, which can be 100% of them, and that isn't added. The few drawn atoms leave the zero of the shifts with a hole unsure by about 0.04 eV, or 8% of a shift of 0.5 eV. In five defects' cells, a cutoff of 600 eV or four k-points moved r²SCAN's shifts by at most 0.01 eV, or 2% of their mean size. Between gases, such shifts were within about 5% of those of PySCF with all electrons, though each metal had only two or three gases. No larger cell was tried, and no second code has repeated a film.", "lab_check": "Against hydroxyls' measured O 1s shifts in eight crystalline hydroxides and oxyhydroxides, r²SCAN's were 14% (0.16 eV) off on average, mostly too small, which passes our bar of 25%. LAK's and HSE06's were 12% off. In amorphous InGaZnO₄, ZnGa₂O₄ and ZnAl₂O₄, seven separations of O 1s from a metal's line, less the same in that metal's own oxide, were 92% (0.23 eV) off in r²SCAN, which misses that bar, though the sources themselves scatter by 0.1 to 0.3 eV. The shifts of metal–metal bonds in GaSe and InSe had the right sign and were 33% too small, but are too few for a test. No shift at a vacancy or a hydride was checked.", "series": "XPS shifts: added H atoms in amorphous In–Ga–Zn oxide (In:Ga:Zn = 2:1:2)", "cell": {"name": "cell 5, site 159", "atoms_with_no_defect": "In28 Ga14 Zn28 O91", "side_Å": 12.76, "film's_density_g/cm³": 6.03}, "charge": "−1", "hydrogen_is": "H on metal", "atoms_within_4_Å_of_the_defect_or_described_below,_by_their_numbers_in_this_cell,_xyz_in_Å": "H 161: 0.00 0.00 0.00; Zn 49: -0.80 -0.32 -1.43; Zn 64: 0.38 -1.51 0.64; O 150: -2.16 0.74 1.16; O 159: 0.24 -2.10 -1.57; O 158: 0.57 -0.67 2.58; O 116: 1.92 1.78 0.80; O 96: -0.14 1.03 -2.71; O 95: 2.35 -1.73 0.39; O 120: -1.99 -2.33 0.23; O 99: -2.79 0.06 -1.43; In 21: -1.24 0.32 2.90; In 8: 3.22 0.18 0.23; Zn 55: 2.24 -2.18 -1.58; In 3: -3.41 -0.76 0.44; Zn 57: -0.62 2.83 -2.08; O 144: 3.09 -0.21 -1.83; O 110: 0.20 -3.31 1.53; Ga 41: 1.29 3.48 0.47; In 27: -2.38 2.75 0.86; In 26: 2.00 1.27 2.90; O 136: -0.36 3.67 1.30; In 17: 1.89 0.57 -3.38", "about_this_form": ["This form came from a search for H on metal, which usually isn't the lowest at this charge: in r²SCAN a hydroxyl beside a metal–metal bond is often lower."], "atoms": [{"line": "O 1s of atom 159", "is": "the most changed O within 4 Å", "neighbours_(and_how_many_O_each_metal_has)": "Ga at 1.84 Å (4 O), Zn at 2.00 Å (4 O), Zn at 2.07 Å (3 O), Zn at 2.28 Å (4 O)", "from_the_defect_Å": 2.63, "in_the_perfect_film": "Ga at 1.90 Å (5 O), Zn at 2.05 Å (4 O), Zn at 2.05 Å (5 O), Zn at 2.05 Å (4 O)", "moved_from_there_Å": 0.23, "initial-state_shift_in_r²SCAN_eV": -0.41, "of_which_the_change_from_the_perfect_film_eV": -0.46, "shift_with_the_hole_eV": {"r²SCAN": -0.4, "LAK": -0.41, "HSE06": -0.44}}, {"line": "Zn 2p of atom 49", "is": "the nearest metal to an H on metal", "neighbours": "O at 1.98, 2.02 and 2.07 Å; H at 1.67 Å; nearest metal Zn at 2.66 Å", "from_the_defect_Å": 1.67, "in_the_perfect_film": "O at 1.94, 1.96, 2.02 and 2.05 Å; nearest metal Ga at 2.85 Å", "moved_from_there_Å": 0.67, "initial-state_shift_in_r²SCAN_eV": 0.23, "of_which_the_change_from_the_perfect_film_eV": 0.38, "shift_with_the_hole_eV": {"r²SCAN": 0.04, "LAK": 0.01, "HSE06": 0.0}}], "other_atoms_within_4_Å": {"columns": "the atom (and its neighbours), its distance from the defect in Å, its initial-state shift in r²SCAN, and the change in that from the perfect film, in eV", "rows": ["Zn 64 (4 O and 1 H, was 5 O) 1.68 -0.07 0.17", "O 150 (In3) 2.56 -0.41 -0.04", "O 158 (In2Zn2, was InZn2) 2.72 -0.20 0.28", "O 116 (In2Ga) 2.74 0.06 -0.01", "O 96 (InZn3) 2.91 0.16 -0.02", "O 95 (InZn3) 2.95 -0.13 0.05", "O 120 (In2Ga, was In2GaZn) 3.07 -0.69 -0.06", "O 99 (In2Zn2) 3.14 -0.02 0.36", "In 21 (5 O) 3.17 -0.17 0.17", "In 8 (5 O) 3.23 0.21 0.11", "Zn 55 (4 O) 3.50 0.14 -0.04", "In 3 (6 O, was 7 O) 3.52 0.05 0.11", "Zn 57 (4 O) 3.57 0.61 -0.01", "O 144 (In3Zn) 3.60 0.36 -0.11", "O 110 (GaZn3) 3.65 -0.14 0.22", "Ga 41 (4 O) 3.74 0.17 0.04", "In 27 (6 O) 3.74 0.01 -0.06", "In 26 (6 O, was 5 O) 3.75 0.07 -0.04", "O 136 (In2GaZn) 3.91 0.04 0.02", "In 17 (5 O) 3.91 0.25 0.01"]}, "initial-state_shifts_in_r²SCAN_of_the_cell's_91_O": {"mean_change_from_the_perfect_film_of_the_11_within_4_Å_eV": 0.02, "greatest_eV": {"here": 1.17, "at_the_same_sites_in_the_perfect_film": 1.16}, "number_over_+0.8_eV": {"here": 1, "at_the_same_sites_in_the_perfect_film": 4}}, "rough_addition_to_the_shifts_beside_the_defect_if_it_were_alone,_with_no_background_or_free_carriers,_as_a_point_charge_in_the_film's_calculated_static_permittivity_eV": -0.2, "mean_seconds_for_one_hole_on_16_vCPUs,_with_the_last_two_starting_from_r²SCAN's_orbitals": {"the start in PBEsol": 234, "r²SCAN": 407, "LAK": 514, "HSE06": 2532}, "run_times": ["r²SCAN ground state, with core levels and field gradients, in VASP, 2 runs (161 to 162 atoms): 564 to 671 s each on 16 vCPUs (AMD EPYC).", "single points with a core hole in r²SCAN, then LAK, then HSE06, in VASP, 2 runs (162 atoms): 3,646 to 3,728 s each on 16 vCPUs (AMD EPYC, Intel Xeon).", "LAK ground state, with core levels and field gradients, in VASP (162 atoms): 796 s on 16 vCPUs (AMD EPYC).", "HSE06 ground state, with core levels and field gradients, in VASP (162 atoms): 2,977 s on 16 vCPUs (AMD EPYC)."]}